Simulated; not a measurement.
{"step": "Ta(NH3)I3* → TaI3* + NH3*", "face": "ε-TaN(10-11)", "about": "Part of a network of reactions for the thermal atomic layer deposition of TaN on itself. The slab was cut from the crystal at rev-vdW-DF2's lattice (a = 5.210, c = 2.913 Å), and is 9.2 Å thick, with its lowest 58% of atoms held and N outermost. In rev-vdW-DF2 it had the lowest surface energy of 12 endings with the film's own formula, of 4 low-index faces that aren't polar, each in its smallest cell. In rev-vdW-DF2's tests of this slab with Cl, CO and an adatom, a finer k-mesh than the energies' moved an energy of adsorption by up to 0.02 eV (0.7%), a wider cell (where the site was the same) by 0.006 eV (0.3%), and more held layers by 0.03 eV (1.1%), where the percentages are of those energies' mean size. Vibrations are taken on a rigid slab, so by the reduced mass the stretch of a bond to one of its N, other than H's, can be a quarter or more too low. The film is taken to be this form of the crystal, though it may grow in another, or be amorphous.", "method": "Plane-wave PAW DFT in our DFT code. rev-vdW-DF2 made the structures and vibrations, from starts that learned potentials proposed, and r²SCAN+rVV10, optB88-vdW and RPBE are single points on those structures. optB88-vdW is close kin to rev-vdW-DF2, so their agreement shows little, and RPBE has no dispersion, so it binds large fragments too weakly. A star marks what is adsorbed. Each fragment is alone in its cell on a clean face, where a film that grows is crowded and rough. Energies are electronic, with no zero-point energy unless they say so. The slab is Ta48N48, with its lowest 56 atoms held, in a cell of 1.12 nm² by 27.5 Å, with a dipole correction. Its k-mesh is 2×2 shifted for structures and 3×3 shifted for energies, which are extrapolated from a Gaussian smearing of 0.2 eV. Each energy had a search for lower electronic states. rev-vdW-DF2's also tested for a magnet, and the other methods have spin only where it found one. Wavenumbers are with the slab held still, so by the reduced mass the stretch of a bond to one of its atoms is too low, by up to about half where that atom is much the lighter. Reactants and products are each at their lowest found, and apart, from runs that aren't among those timed here. Atoms count as bonded within 1.22 times the sum of their covalent radii plus 0.1 Å, and hollows of different stacking aren't told apart.", "search": "The learned potential PET-MAD began 36 scans and 80 guesses with the bonds half made, and refined the lowest, which it also tried at 24 other places. Another learned potential climbed from 32 copies of the lowest tops. DFT tried 2 of the lowest paths, and a lower one may exist. Moves between sites and conformers are taken to be faster than the step. One calculator jumped between all these structures, which is the likely cause of any warning on its trajectory's energy.", "known_errors": ["Against 15 barriers of small molecules on Ru, Rh, Ir and NiAl, derived from measurements (three are those of functionals that match molecular beams, one of them RPBE), the mean absolute error was 0.41 eV (46% of the mean size) in rev-vdW-DF2, 0.50 (55%) in r²SCAN+rVV10, 0.35 (39%) in optB88-vdW and 0.16 (18%) in RPBE. On average rev-vdW-DF2 put the 7 from the gas 0.56 eV (77%) too low, the 5 splittings on the surface 0.29 eV (31%) too low and the 3 recombinations 0.28 eV (22%) too high. In rev-vdW-DF2, 29 differences between them of over 0.2 eV (0.87 on average) were 58% off, and 86% had the right sign. So rev-vdW-DF2 missed our pass mark (0.2 eV and 25%, with differences under 50% off and 85% right in sign). RPBE met it. Trends between faces are barely tested. No measured case had a halogen, a precursor or a large ligand, or was on Mo or a silicide.", "In all 26 whole reactions that were checked against tabulated enthalpies (of metal halides, carbonyls and RuO₄), all four methods put the way from the gaseous precursor to the film too far uphill, by a mean 1.6 to 1.9 eV a molecule (47% to 57% of the mean size). Their spread doesn't show this error, and how it's shared among the steps is unknown.", "A random 162 steps were searched again on PET-MAD alone, about three times as hard and from another seed. In rev-vdW-DF2 its top was over 0.1 eV lower (about 14% of a typical barrier) in 24, and that much higher in 11. Only 10 of the lower ones were converged saddles that lead to the products, and those were at most 0.5 eV lower.", "As a test of the program alone, VASP made r²SCAN+rVV10 single points on the same structures for 1099 steps of smaller fragments without spin. Its barriers differed from our DFT code's by a mean 0.004 eV (0.6% of their mean size), and by at most 0.03."], "outcome": "On the lowest proposed path DFT couldn't converge this step's saddle, so the barrier is only an estimate, which may be too high or too low. The top is no stationary point: DFT relaxed it with its reacting coordinates held where PET-MAD's path was highest, and with springs on any other bond within the adsorbate that was about to part. ", "reaction_energy_eV": {"rev-vdW-DF2": -0.75, "r²SCAN+rVV10": -0.73, "optB88-vdW": -0.66, "RPBE": -0.72, "range": "0.09 eV, 13% of their mean size (0.09 eV without RPBE)", "signs": "agree"}, "in_rev-vdW-DF2": {"apart": {"Ta(NH3)I3*": "Ta to 1 N and 3 Ta; I to 1 Ta (×2); I to 2 Ta", "TaI3*": "Ta to 2 N and 4 Ta; I to 1 Ta; I to 2 Ta (×2)", "NH3*": "N to 1 Ta"}, "at_the_top": {"bonds_to_the_slab_Å": {"Ta1–N(s)": [2.05, 2.06], "Ta1–Ta(s)": [2.65, 3.09, 3.25, 3.45], "I2–Ta(s)": [2.96, 3.1], "I3–Ta(s)": [3.0], "I4–Ta(s)": [2.95, 3.41]}, "own_bonds_Å": {"Ta1–I2": 2.93, "Ta1–I3": 2.87, "Ta1–I4": 2.95, "N5–H6": 1.02, "N5–H7": 1.02, "N5–H8": 1.02}, "bader_charge_e": -0.12, "bader_charges_e": {"Ta1": 1.43, "I2": -0.5, "I3": -0.53, "I4": -0.51, "N5": -1.05, "H6": 0.36, "H7": 0.34, "H8": 0.34}, "work_function_eV": {"clean": 4.28, "with_it": 4.11}, "d_band_centre_of_the_bonded_atoms_when_clean_eV": 0.92, "largest_move_of_a_slab_atom_Å": 0.21, "wavenumbers_cm-1": "91i 30 38 46 53 58 71 75 88 107 112 115 135 147 171 190 298 361 792 1561 1586 3324 3469 3510", "structure_Å": "Ta1 0.00 0.00 0.97; I2 2.03 -1.95 1.78; I3 -2.21 1.27 2.29; I4 1.90 2.10 1.80; N5 -1.81 -2.80 2.78; H6 -2.54 -3.25 3.33; H7 -2.16 -1.96 2.34; H8 -1.44 -3.46 2.09; Ta(s) -1.27 -0.21 -1.35; Ta(s) 0.64 2.42 -0.85; Ta(s) 0.66 -2.85 -0.85; N(s) 0.82 0.37 -0.87; Ta(s) 2.89 -0.23 -0.48; N(s) -0.82 -1.70 0.14; Ta(s) -2.42 2.38 -0.48"}}, "run_times": ["a search for a fragment's poses with the learned potential PET-MAD (104 atoms): 1,412 s on 16 vCPUs (Intel Xeon).", "a search for a step's saddles with the learned potential PET-MAD (104 atoms): 4,147 s on 16 vCPUs (AMD EPYC).", "rev-vdW-DF2 search for a saddle and its ends in our DFT code, with the learned potential PET-MAD choosing the steps, 2 runs (104 atoms): 2,964 to 3,630 s each on 16 vCPUs (Intel Xeon).", "rev-vdW-DF2 relaxation of a slab in our DFT code (96 atoms): 72 s on 16 vCPUs (AMD EPYC).", "rev-vdW-DF2 single point on a slab in our DFT code, with a search for lower electronic states, 3 runs (96 to 104 atoms): 88 to 911 s each on 16 vCPUs (AMD EPYC, Intel Xeon).", "r²SCAN+rVV10 single point on a slab in our DFT code, with a search for lower electronic states, 2 runs (96 to 104 atoms): 280 to 422 s each on 16 vCPUs (AMD EPYC).", "optB88-vdW single point on a slab in our DFT code, with a search for lower electronic states, 2 runs (96 to 104 atoms): 99 to 127 s each on 16 vCPUs (AMD EPYC, Intel Xeon).", "RPBE single point on a slab in our DFT code, with a search for lower electronic states, 2 runs (96 to 104 atoms): 85 to 103 s each on 16 vCPUs (AMD EPYC, Intel Xeon).", "searches for saddles and their ends with a learned potential, and not DFT (104 atoms): 39 s on one shared H100.", "rev-vdW-DF2 force constants of an adsorbate by finite differences in our DFT code, 2 runs (104 atoms): 1,271 to 1,843 s each on 16 vCPUs (Intel Xeon)."]}